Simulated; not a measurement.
{"fragment": "CH2CH(CH2)NC(CH3)NC(CH2)CH2", "formula": "C8H12N2", "face": "NiAl(100)", "about": "Part of a network of reactions for the thermal atomic layer deposition of NiAl on itself. The slab was cut from the crystal at rev-vdW-DF2's lattice (a = 2.881 Å), and is 8.6 Å thick, with its lowest 57% of atoms held and Al outermost. In rev-vdW-DF2 its surface energy is 26% above that of the lowest face that was tried, (110), at chemical potentials midway between those of the film's equilibria with its two neighbouring solids. In rev-vdW-DF2's tests of this slab with Cl, CO and an adatom, a finer k-mesh than the energies' moved an energy of adsorption by up to 0.02 eV (1.4%), a wider cell (where the site was the same) by 0.007 eV (0.4%), and more held layers by 0.03 eV (1.9%), where the percentages are of those energies' mean size.", "method": "Plane-wave PAW DFT. rev-vdW-DF2 made the structures and vibrations, from starts that learned potentials proposed, and r²SCAN+rVV10, optB88-vdW and RPBE are single points on those structures. optB88-vdW is close kin to rev-vdW-DF2, so their agreement shows little, and RPBE has no dispersion, so it binds large fragments too weakly. A star marks what is adsorbed. Each fragment is alone in its cell on a clean face, where a film that grows is crowded and rough. Energies are electronic, with no zero-point energy unless they say so. The slab is Al72Ni54, with its lowest 72 atoms held, in a cell of 1.49 nm² by 27.5 Å, with a dipole correction. Its k-mesh is 2×2 shifted for structures and 3×3 shifted for energies, which are extrapolated from a Gaussian smearing of 0.2 eV. Each energy had a search for lower electronic states. rev-vdW-DF2's also tested for a magnet, and the other methods have spin only where it found one. Free molecules and solids were relaxed in rev-vdW-DF2 too, in cells and meshes of their own, and each method has one cutoff for them and the slab. Atoms count as bonded within 1.22 times the sum of their covalent radii plus 0.1 Å, and hollows of different stacking aren't told apart. Wavenumbers are with the slab held still, so by the reduced mass the stretch of a bond to one of its atoms is too low, by up to about half where that atom is much the lighter.", "search": "The learned potential PET-MAD relaxed 112 starts, which were made by docking it at random sites. It then tried 96 changes to the lowest. Another learned potential relaxed 144 more starts. DFT relaxed 2 of the proposed structures.", "known_errors": ["Against 9 binding energies of H, O and small molecules on Ru, Rh and Ir, derived from measurements, the mean absolute error was 0.33 eV (29% of the mean size) in rev-vdW-DF2, 0.49 (43%) in r²SCAN+rVV10, 0.33 (29%) in optB88-vdW and 0.29 (25%) in RPBE. In rev-vdW-DF2, all of them were too strong. RPBE's error is mostly that of NH₃ and two alkanes, which it binds too weakly or not at all. In rev-vdW-DF2, 7 differences between them of over 0.2 eV (0.61 on average) were 25% off, and 100% had the right sign. So rev-vdW-DF2 missed our pass mark (0.2 eV and 25%, with differences under 50% off and 85% right in sign). Trends between faces are barely tested. No measured case had a halogen, a precursor or a large ligand, or was on Mo or a compound.", "A random 75 early fragments were searched again, about three times as hard and from another seed. In rev-vdW-DF2 that found a state over 0.1 eV lower (3% of a mean formation energy) in 6 of them, by at most 0.8 eV. The larger ones among them had had about 50 to 65 starts on PET-MAD, where later ones have 112."], "first_starts_that_became_something_else_on_PET-MAD": {"CH3C(N)NC(CH2)CH2* + CH2CHCH2*": 10, "CH2C(CH2)NC(CH3)NC(CH2)CH2* + H*": 4, "cyclo[CH(NC(CH3)(NC(CH2)2))CH2CH2]*": 4, "cyclo[C(CH3)N(C(CH2)2)CH2CH(CH2)N]*": 3, "others": 8}, "formation_energy_eV": {"reaction": "8 CH4(g) + 2 NH3(g) → CH2CH(CH2)NC(CH3)NC(CH2)CH2* + 13 H2(g)", "rev-vdW-DF2": 4.48, "r²SCAN+rVV10": 5.28, "optB88-vdW": 4.19, "RPBE": 7.81, "range": "3.62 eV, 67% of their mean size (1.09 eV without RPBE)", "signs": "agree"}, "in_rev-vdW-DF2": {"bonded": "C to 1 Al (×4); N to 1 Al (×2)", "bonds_to_the_slab_Å": {"C1–Al(s)": [2.22], "C5–Al(s)": [2.17], "N8–Al(s)": [1.94], "N14–Al(s)": [1.93], "C17–Al(s)": [2.05], "C20–Al(s)": [2.04]}, "own_bonds_Å": {"C1–C4": 1.43, "C4–C5": 1.44, "C4–N8": 1.41, "N8–C9": 1.36, "C9–C10": 1.51, "C9–N14": 1.32, "N14–C15": 1.49, "C15–C17": 1.55, "C15–C20": 1.55}, "bader_charge_e": -3.2, "bader_charges_e": {"C1": -0.46, "C4": 0.34, "C5": -0.5, "N8": -1.4, "C9": 1.03, "C10": 0.02, "N14": -1.37, "C15": 0.33, "C17": -0.63, "C20": -0.64}, "work_function_eV": {"clean": 4.24, "with_it": 3.51}, "largest_move_of_a_slab_atom_Å": 0.23, "poses_and_their_eV_above_it_on_the_structures_mesh": [["C to 1 Al (×4); N to 1 Al (×2)", 0.0], ["C to 1 Al (×4); N to 1 Al (×2)", 0.2]], "structure_Å": "C1 0.00 0.00 2.21; H2 -0.56 0.88 2.55; H3 1.02 -0.06 2.60; C4 -0.75 -1.21 2.16; C5 -0.20 -2.54 2.15; H6 -0.90 -3.29 2.55; H7 0.80 -2.62 2.60; N8 -2.10 -1.08 1.78; C9 -3.02 -0.35 2.47; C10 -2.94 -0.37 3.98; H11 -3.65 -1.12 4.38; H12 -1.94 -0.67 4.30; H13 -3.19 0.60 4.41; N14 -3.99 0.27 1.82; C15 -5.32 0.50 2.46; H16 -5.17 0.49 3.56; C17 -6.19 -0.72 2.09; H18 -7.24 -0.53 2.39; H19 -5.86 -1.58 2.70; C20 -5.88 1.90 2.10; H21 -6.87 1.98 2.58; H22 -5.24 2.65 2.60; Al(s) 0.04 0.58 0.07; Al(s) 0.01 -3.29 0.12; Al(s) -2.14 -1.40 -0.13; Al(s) -4.01 0.60 -0.08; Al(s) -6.13 -1.33 0.13; Al(s) -6.08 2.51 0.16"}, "run_times": ["a search for a fragment's poses with the learned potential PET-MAD (148 atoms): 1,217 s on 16 vCPUs (AMD EPYC).", "relaxations with a learned potential, and not DFT (148 atoms): 37 s on one shared H100.", "rev-vdW-DF2 relaxation of a slab, 3 runs (126 to 148 atoms): 69 to 336 s each on 16 vCPUs (AMD EPYC, Intel Xeon).", "rev-vdW-DF2 single point on a slab, with a search for lower electronic states, 3 runs (126 to 148 atoms): 41 to 1,439 s each on 16 vCPUs (AMD EPYC, Intel Xeon).", "r²SCAN+rVV10 single point on a slab, with a search for lower electronic states, 2 runs (126 to 148 atoms): 311 to 725 s each on 16 vCPUs (Intel Xeon).", "optB88-vdW single point on a slab, with a search for lower electronic states, 2 runs (126 to 148 atoms): 165 to 259 s each on 16 vCPUs (Intel Xeon).", "RPBE single point on a slab, with a search for lower electronic states, 2 runs (126 to 148 atoms): 149 to 196 s each on 16 vCPUs (Intel Xeon).", "rev-vdW-DF2 force constants of an adsorbate by finite differences in the DFT code, 4 runs (148 atoms): 965 to 3,476 s each on 16 vCPUs (AMD EPYC, Intel Xeon)."]}